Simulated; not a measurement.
{"conductor": "Ir (fcc)", "boundary": "Σ19 (331)[1-10] symmetric tilt boundary", "disorientation_deg": 26.5, "series": ["The resistance of grain boundaries in Ir (fcc): symmetric tilt about [1-10]", "The resistance of the Σ19 (331)[1-10] symmetric tilt boundary in cubic conductors"], "method": "Landauer transmission at zero bias between two semi-infinite perfect crystals, from plane-wave PAW DFT in our DFT code, in r²SCAN, PBEsol, LAK (the meta-GGA of Lebeda, Aschebrock and Kümmel) and PBEsol+SOC (with spin–orbit coupling), all on one structure. The junction's potential comes from a slab of 54 atoms, with about 15 Å or more of each crystal, k-points that span 38 Å or more, a Gaussian smearing of 0.1 eV and no search for lower electronic states. The program then solved that slab again with Fermi–Dirac occupations at 300 K, on k-points that it chose for an error of 1% in the resistance (301 inequivalent ones in r²SCAN, where the table of runs counts the first run's). Each crystal's potential comes from a bulk run of its own. The plane waves fade out smoothly around 570 eV in r²SCAN, 330 eV in PBEsol, 570 eV in LAK and 330 eV in PBEsol+SOC. The conductance per area, G, is averaged over the electrons' energies at 300 K, with the atoms at rest, and is summed over 626 inequivalent k-points in r²SCAN, which the program refined. With G₁ and G₂ the perfect crystals' ballistic conductances, the specific resistance is 1/G − (1/G₁ + 1/G₂)/2, a formula that takes the arriving electrons' directions to be randomised. 1 fΩ m² is 10⁻¹⁵ Ω m².", "structure_found_by": "The clean boundary is flat, ordered and at 0 K. 1,495 trials on interatomic potentials, ranked by the learned potential PET-MAD, proposed its forms. r²SCAN relaxed the best in a periodic bicrystal, whose boundaries are about 13 Å apart, and this is the lowest that ended soundly, or the simplest that ties with it. It was then set between two perfect crystals at r²SCAN's lattice, which were held at the offset of that bicrystal's grains, and r²SCAN relaxed the 18 Å between them again, in a slab with about 7 Å or more of each.", "tests": "On 15 ordered grain boundaries in 11 conductors, 25 Å of each crystal in the slab changed the resistance by at most 0.5%. Relaxing a region about 10 Å thicker around each of those boundaries changed its resistance by at most 2%. As a second code, SIESTA with TBtrans repeated 200 of our smaller ordered boundaries in PBEsol, on the same structures and by the same formula. Of those, 95 had a guest, and 183 were drawn at random. It gave no result on 2 more. Our DFT code's whole resistance differed from SIESTA's by a median 1.3%, and by at most 20%.", "lab_check": "This method missed its lab check. As a share of what measured polycrystals show for each boundary crossed, which is itself uncertain by up to twofold, the median resistance of clean coincidence boundaries was about 90% in Al, 20% in Cu and 20% in Ni. Against less certain measurements it was about 50% in Au and 80% in Mo. Aluminium's coherent twin resisted 9 times as much as in its one measurement, in each of two programs. Earlier studies by this method missed too, as real boundaries in bulk metals resisted more than the calculated ones.", "results": {"r²SCAN": {"specific_resistance_fOhm_m2": 0.656, "conductance_per_fOhm_m2": 0.8623, "perfect_crystal's_ballistic_conductance_per_fOhm_m2": 1.99, "percent_of_channels_reflected": 56.6, "program's_estimate_of_the_k_sum's_error_in_the_conductance_percent": 0.7}, "PBEsol": {"specific_resistance_fOhm_m2": 0.639, "conductance_per_fOhm_m2": 0.879, "perfect_crystal's_ballistic_conductance_per_fOhm_m2": 2.0, "percent_of_channels_reflected": 56.1, "program's_estimate_of_the_k_sum's_error_in_the_conductance_percent": 0.8}, "LAK": {"specific_resistance_fOhm_m2": 0.697, "conductance_per_fOhm_m2": 0.8277, "perfect_crystal's_ballistic_conductance_per_fOhm_m2": 1.96, "percent_of_channels_reflected": 57.7, "program's_estimate_of_the_k_sum's_error_in_the_conductance_percent": 0.7}, "PBEsol+SOC": {"specific_resistance_fOhm_m2": 0.687, "conductance_per_fOhm_m2": 0.8238, "perfect_crystal's_ballistic_conductance_per_fOhm_m2": 1.9, "percent_of_channels_reflected": 56.6, "program's_estimate_of_the_k_sum's_error_in_the_conductance_percent": 0.9}}, "range_across_methods_as_percent_of_their_mean": 8.7, "resistivity_that_one_such_boundary_across_a_line_every_10_nm_would_add_uOhm_cm": {"r²SCAN": 6.56, "PBEsol": 6.39, "LAK": 6.97, "PBEsol+SOC": 6.87}, "copper_calculated_likewise": {"boundary": "Σ19 (331)[1-10] symmetric tilt boundary", "specific_resistance_fOhm_m2": {"r²SCAN": 0.256, "PBEsol": 0.253, "LAK": 0.265}, "this_boundary's_over_that": {"r²SCAN": 2.6, "PBEsol": 2.5, "LAK": 2.6}}, "the_boundary": {"about": "In r²SCAN, for the clean boundary in the periodic bicrystal. A bond joins atoms within 3.28 Å. An atom is disturbed if its neighbours lie, as a root mean square, over a tenth of the shortest bond from their places in either grain.", "lattice_constants_A": [3.845, 3.845, 3.845], "energy_J_m2": 1.421, "excess_volume_A3_per_A2": 0.33, "repeat's_area_A2": 16.1, "the_boundary's_plane_is": "no mirror or glide plane", "disturbed_atoms_per_nm2": 37.2, "net_bonds_missing_per_nm2": 31.0, "shortest_distances_A": {"bicrystal": {"Ir–Ir": 2.53}, "bulk": {"Ir–Ir": 2.72}}}, "its_electrons": {"method": "r²SCAN", "percent_reflected_at_0.15_eV_below_the_Fermi_level_at_it_and_0.15_eV_above": [56, 56, 57], "least_and_most_Bader_charge_e": {"between_the_crystals": {"Ir": [-0.03, 0.02]}, "in_the_lower_crystal": {"Ir": 0.0}}}, "structure": {"repeat_in_the_plane_A": [[2.7188, 0.0, 0.0], [1.3594, 5.9255, 0.0]], "lower_crystal": {"fills_the_heights_below_A": 3.662, "vectors_A": [[-2.7188, 0.0, 0.0], [-1.3594, -5.9255, 0.0], [1.3594, 2.1831, 0.8821]], "atoms_A": [["Ir", 2.719, 5.226, 6.749]]}, "atoms_between_A": [["Ir", 2.719, 4.605, 4.099], ["Ir", 2.719, 0.865, 5.0], ["Ir", 1.359, 3.046, 5.858], ["Ir", 2.719, 5.22, 6.727], ["Ir", 2.719, 1.49, 7.633], ["Ir", 1.359, 3.666, 8.524], ["Ir", 2.719, 5.856, 9.37], ["Ir", 2.719, 2.086, 10.317], ["Ir", 1.359, 4.294, 11.113], ["Ir", 1.359, 0.561, 12.016], ["Ir", 2.719, 4.097, 13.334], ["Ir", 1.359, 1.944, 14.131], ["Ir", 1.359, 5.69, 15.031], ["Ir", 2.719, 3.486, 15.906], ["Ir", 1.359, 1.321, 16.777], ["Ir", 1.359, 5.063, 17.653], ["Ir", 2.719, 2.883, 18.564], ["Ir", 1.359, 0.703, 19.426], ["Ir", 1.359, 4.45, 20.298], ["Ir", 2.719, 2.258, 21.193]], "upper_crystal": {"fills_the_heights_above_A": 21.629, "vectors_A": [[2.7188, 0.0, 0.0], [1.3594, 5.9255, 0.0], [-1.3594, -2.1831, 0.8821]], "atoms_A": [["Ir", 1.359, 0.7, 19.424]]}}, "run_times": ["r²SCAN relaxation between two leads, in our DFT code (36 atoms): 54 s on 16 vCPUs (AMD EPYC).", "r²SCAN transmission in our DFT code (54 atoms): 4,773 s on 32 vCPUs (AMD EPYC).", "PBEsol transmission in our DFT code (54 atoms): 903 s on 32 vCPUs (AMD EPYC).", "LAK transmission in our DFT code (54 atoms): 6,472 s on 32 vCPUs (AMD EPYC).", "PBEsol+SOC transmission in our DFT code (54 atoms): 1,665 s on one H200."]}